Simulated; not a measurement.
{"formula": "Mg2NF", "space_group": "R-3m", "property": "Bader charges", "method": {"name": "r²SCAN, with Bader's analysis of the density", "program": "our DFT code", "known_error": "In our tests on over 100 crystals, our DFT code's and VASP's mean charges of an element differed by 0.01 e in the median, and by about 0.3 e at most, in perchlorates, where our DFT code's match a calculation with all the electrons."}, "notes": ["A Bader charge is not an oxidation state: in a salt it's usually smaller, and in an alloy it also counts how the atoms share the space.", "Our own script averages the atoms' charges, and gives any maximum of the density on a bond between two like atoms of a non-metal or metalloid to those atoms.", "The remaining notes are on the crystal's structure and ground state.", "The gap in r²SCAN is typically 20 to 30% too narrow, by our tests."], "structure": {"cell": {"a": 3.156, "c": 15.281}, "sites": [["Mg", "6c", 0, 0, 0.2668], ["N", "3a", 0, 0, 0], ["F", "3b", 0, 0, 0.5]], "relaxed_in": "r²SCAN", "starting_structure": "a calculated one from the Alexandria database"}, "values": {"mean_charges_e": {"Mg": 1.72, "N": -2.44, "F": -0.99}, "mean_basin_volumes_Å3": {"Mg": 5.1, "N": 18.4, "F": 15.4}}, "ground_state": {"method": "r²SCAN", "program": "our DFT code", "energy_above_hull_meV_per_atom": 104, "magnetic_order": "none"}, "notes_on_the_results": {"notes": ["The remaining notes are on the crystal's structure and ground state.", "Another structure of this formula, one from the Materials Project in space group I4_1/amd, lies 100 meV per atom below the crystal."]}, "run_times": {"this_property": ["Our DFT code, r²SCAN single point with Bader charges (4 atoms, 864 k-points): 4 s on 4 vCPUs (Intel Xeon)."]}}